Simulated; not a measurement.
{"formula": "WN", "space_group": "P-6m2", "property": "electron–phonon coupling and superconductivity", "method": {"name": "An attempt at harmonic phonons and their coupling to the electrons by linear response in r²SCAN, without spin–orbit coupling", "program": "dft", "known_error": "In our tests, several metals that have been made had an imaginary phonon in PBEsol, and of the 48 that didn't, three had one in r²SCAN."}, "notes": ["The remaining notes are on the crystal's structure and ground state.", "A real form can lie above another if it is made at high pressure or temperature. DFT can also misrank two forms, as r²SCAN puts rutile above anatase, and hcp Co above bcc."], "structure": {"cell": {"a": 2.852, "c": 2.891}, "sites": [["W", "1a", 0, 0, 0], ["N", "1d", "1/3", "2/3", 0.5]], "relaxed_in": "r²SCAN", "starting_structure": "a calculated one from the Materials Project"}, "values": {"electron_phonon_coupling_lambda": null, "superconducting_temperature_K": null}, "ground_state": {"method": "r²SCAN", "program": "dft", "energy_above_hull_meV_per_atom": 326, "magnetic_order": "none"}, "notes_on_the_results": {"notes": ["No value is given. Its phonons are real at the calculated wavevectors but come out imaginary between them, as they do in a crystal that is nearly unstable, or on a mesh that is too coarse. One such is 15.4i meV, at q = (0.32, 0.32, 0) in the reciprocal axes of the cell that is given, which may be a real instability or the interpolation's fault. Spin–orbit coupling is left out, which may matter with W.", "The remaining notes are on the crystal's structure and ground state.", "The crystal lies 326 meV per atom above another structure of this formula, one from OQMD in space group Pm-3m."]}, "run_times": {"this_property": ["r²SCAN single point (2 atoms, 8×8×8 k-mesh): 1 s on 4 vCPUs (AMD EPYC).", "r²SCAN relaxation, 2 runs (2 atoms, 5 steps): 8 s (5,508 k-points) and 16 s (23×23×23 k-mesh) on 4 vCPUs (AMD EPYC).", "r²SCAN DFPT electron–phonon coupling with its ground state, Boltzmann resistivity and Eliashberg equations, stopped early after an imaginary phonon, 2 runs (2 atoms): 15 min (15×15×15 k-mesh, 5×5×5 q-mesh) and 19 min (2,700 k-points, 100-point q-mesh) on 16 vCPUs (AMD EPYC).", "Together these used 9.1 vCPU-hours."]}}